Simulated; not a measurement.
{"formula": "Zn3BeSe4", "space_group": "I-42m", "property": "band gap under pressure", "method": {"name": "r²SCAN, from cells of slightly less and more volume with the shape and atoms relaxed, at 0 K", "program": "dft", "known_error": "In our tests of r²SCAN on nine mostly stiff crystals without moments, the gap's dE/d ln V was on average 1.0 eV from the measured one and its dE/dP 7 meV per GPa, though a soft crystal's error per GPa can be many times that."}, "notes": ["The remaining notes are on the crystal's structure and ground state.", "The gap in r²SCAN is typically 20 to 30% too narrow, by our tests."], "values": {"gap_slope_with_pressure_meV_per_GPa": 70.6, "gap_slope_with_log_volume_eV": -4.85, "least_direct_gap_slope_with_log_volume_eV": -4.85, "hydrostatic_bulk_modulus_GPa": 68.7}, "structure": {"cell": {"a": 5.542, "c": 11.049}, "sites": [["Zn", "2a", 0, 0, 0], ["Zn", "4d", 0, 0.5, 0.25], ["Be", "2b", 0, 0, 0.5], ["Se", "8i", 0.2342, 0.2342, 0.3815]], "relaxed_in": "r²SCAN", "starting_structure": "a calculated one from the Alexandria database"}, "ground_state": {"method": "r²SCAN", "program": "dft", "energy_above_hull_meV_per_atom": 10, "band_gap_eV": 2.47, "magnetic_order": "none"}, "notes_on_the_results": {"notes": ["With 2% less and more volume (steps of 0.02 in ln V), and the shape and atoms relaxed, the pressure changes by +1.43 and −1.32 GPa, which is a bulk modulus of 68.7 GPa. Each 1% of volume changes a by 0.33% and c by 0.33%.", "The r²SCAN gap changes by +98 meV when squeezed and by −96 meV when stretched, so dE/d ln V is −4.85 eV and dE/dP is 70.6 meV per GPa.", "The gap stays direct, so the least direct gap has nearly the same slope."]}, "run_times": {"this_property": ["r²SCAN relaxation in a fixed cell, 5 runs (8 atoms, 245 k-points): from 15 s (1 step) to 21 s (2 steps) on 4 vCPUs (AMD EPYC), summing to 90 s.", "r²SCAN single point with band energies, 3 runs (8 atoms, 75 k-points, bands at 40 k-points): 10 to 11 s each on 4 vCPUs (AMD EPYC), summing to 32 s.", "Together these used 8.1 vCPU-minutes."]}}